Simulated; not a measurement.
{"formula": "Fe3Al", "space_group": "Fm-3m", "property": "surface energy and work function", "of": {"face": "(1 0 0)", "terminations": ["2 Fe, with FeAl at 1.45 Å beneath it as cut", "FeAl, with 2 Fe at 1.45 Å beneath it as cut"]}, "method": {"name": "r²SCAN on a slab", "program": "dft", "known_error": "In our r²SCAN tests on four faces of Fe and Ni, work functions were 0.25 to 1.0 eV too low, and Fe's mean surface energy matched measurement; other magnets' are untested."}, "notes": ["The slab was started in the crystal's magnetic order, and no other was tried at the face.", "The surface stress is rough: in our test on one face of a metal, it went from 0.8 to 1.9 N/m with the mesh and the thickness.", "The moments are sizes, for each element's outermost atoms, however deep those lie. Each is within a sphere whose radius is about 0.4 of its atom's shortest bond, so a change in that bond at the face changes the value by that alone.", "The cut breaks 35.9 Fe–Al (2.50 to 2.89 Å) and 35.9 Fe–Fe (2.50 to 2.89 Å) bonds per nm², for the two new faces together.", "The slab's two sides differ, so its energy and stress are their means, and any pair of numbers is in the order of the terminations.", "The slab is bare and stoichiometric. A learned potential (PET-OMat) chose its cut and starting positions, from which r²SCAN relaxed it, with its middle held. A reconstruction may have been missed, and no other thickness was tried.", "The remaining notes are on the crystal's structure and ground state.", "A real form can lie above another if it is made at high pressure or temperature. DFT can also misrank two forms, as r²SCAN puts rutile above anatase, and hcp Co above bcc.", "r²SCAN puts the magnetic metals Cr, Fe and Co too low in energy beside many of their compounds, so one that has been made can seem unstable, most of all where that element is among its competing phases.", "r²SCAN can give a metal moments that are too large, or that the real one lacks, and can choose the wrong order."], "caution": "The crystal's structure or ground state is in some doubt; see the notes after the results.", "values": {"mean_surface_energy_J_per_m2": 2.19, "work_function_eV": [3.95, 3.76], "mean_tensile_surface_stress_averaged_over_directions_N_per_m": 3.0, "outer_atoms_move_out_from_slab_middle_A": [{"Fe": 0.04}, {"Fe": -0.15, "Al": -0.07}], "moment_within_spheres_of_topmost_atoms_μB": [{"Fe": 3.14}, {"Fe": 2.94}], "their_moment_within_spheres_in_the_crystal_μB": [{"Fe": 2.64}, {"Fe": 2.64}]}, "structure": {"cell": {"a": 5.785}, "sites": [["Fe", "4a", 0, 0, 0], ["Fe", "8c", 0.25, 0.25, 0.25], ["Al", "4b", 0.5, 0.5, 0.5]], "relaxed_in": "r²SCAN", "starting_structure": "a calculated one from the Materials Project", "slab": {"atoms": 16, "thickness_A": 11.6, "surface_cell": {"a": 4.09, "b": 4.09, "gamma": 90.0}}}, "ground_state": {"method": "r²SCAN", "program": "dft", "energy_above_hull_meV_per_atom": 41, "magnetic_order": "ferromagnetic"}, "notes_on_the_results": {"notes": ["The remaining notes are on the crystal's structure and ground state.", "Another structure of this formula, one from the Materials Project in space group Pm-3m, lies 34 meV per atom below the crystal."]}, "run_times": {"this_property": ["The learned potential PET-OMat, screening and relaxations of candidate slabs, 3 runs (at most 96 atoms): from 21 s (1 face) to 68 s (7 faces) on 16 vCPUs, summing to 2.1 min.", "r²SCAN relaxation in a fixed cell, 5 runs (spin-polarised, cell with vacuum): from 61 s (16 atoms, 81 k-points, 4 steps) to 17 min (32 atoms, 54 k-points, 8 steps) on 16 vCPUs, summing to 29 min.", "r²SCAN single point, 6 runs (spin-polarised): from 87 s (20 atoms, 140 k-points, cell with vacuum) to 6.5 min (32 atoms, 112 k-points, cell with vacuum) on 16 vCPUs, summing to 16 min.", "r²SCAN single point, 3 runs (4 atoms, spin-polarised): from 70 s (3,920 k-points) to 2.4 min (4,480 k-points) on 4 vCPUs (AMD EPYC), summing to 5.2 min.", "Together these used 13 vCPU-hours.", "These runs were for 5 cuts of its faces together."]}}